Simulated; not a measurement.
{"formula": "LiAg2MnCl6", "space_group": "P1", "property": "electric field gradients and quadrupole couplings", "method": {"name": "r²SCAN+U (U = 1.7 eV on Mn)", "program": "dft", "known_error": "In our tests on 74 crystals, none a known magnet or with a U, 83 quadrupole couplings lay typically 10% from the measured ones, but small ones can be far off, and in four salts with nearly degenerate d orbitals Fe's Mössbauer splittings were mostly 1.6 to 3 times too large."}, "notes": ["The gradients are for atoms at rest. Vzz is the tensor's principal value of largest size. A coupling is the size of eQVzz/h, for the isotope's tabulated quadrupole moment Q (Stone, IAEA, INDC(NDS)-0833, 2021). A site's number counts its element's sites in the structure's order.", "The gradients are those of the magnetic state, whose order, uneven filling of the orbitals or slight distortion can give a site a gradient or an asymmetry that the structure's symmetry forbids. Where it makes a site's atoms differ, the largest is given. An NQR line leaves out the hyperfine field of that order, which would split it.", "The remaining notes are on the crystal's structure and ground state.", "r²SCAN+U can choose the wrong magnetic order, or give one to a crystal that really has none."], "caution": "Some of these results are doubtful; see the notes after them.", "structure": {"cell": {"a": 6.52, "b": 6.53, "c": 6.607, "alpha": 68.64, "beta": 63.42, "gamma": 75.32}, "sites": [["Li", "1a", 0, 0, 0], ["Ag", "1a", 0.3252, 0.3533, 0.1768], ["Ag", "1a", 0.971, 0.6624, 0.7242], ["Mn", "1a", 0.6466, 0.3431, 0.5407], ["Cl", "1a", 0.3455, 0.129, 0.929], ["Cl", "1a", 0.342, 0.5889, 0.3918], ["Cl", "1a", 0.5983, 0.6161, 0.7336], ["Cl", "1a", 0.6588, 0.1296, 0.2846], ["Cl", "1a", 0.9773, 0.104, 0.6233], ["Cl", "1a", 0.965, 0.5949, 0.138]], "relaxed_in": "r²SCAN+U (U = 1.7 eV on Mn)", "starting_structure": "a calculated one from the Alexandria database"}, "values": {"sites": {"Li": {"Vzz_1e21_V_per_m2": -0.036, "asymmetry": 0.96, "isotope": "7Li", "quadrupole_coupling_size_MHz": 0.035, "highest_NQR_line_MHz": 0.02}, "Ag1": {"Vzz_1e21_V_per_m2": -8.36, "asymmetry": 0.24}, "Ag2": {"Vzz_1e21_V_per_m2": 4.51, "asymmetry": 0.43}, "Mn": {"Vzz_1e21_V_per_m2": 3.28, "asymmetry": 0.41, "isotope": "55Mn", "quadrupole_coupling_size_MHz": 26.2, "highest_NQR_line_MHz": 7.63}, "Cl1": {"Vzz_1e21_V_per_m2": -10.3, "asymmetry": 0.85, "Vzz_axis": "at 69° to its shortest bond (to Li)", "isotope": "35Cl", "quadrupole_coupling_size_MHz": 20.3, "highest_NQR_line_MHz": 11.3}, "Cl2": {"Vzz_1e21_V_per_m2": 10.7, "asymmetry": 0.95, "Vzz_axis": "towards a neighbouring Ag", "isotope": "35Cl", "quadrupole_coupling_size_MHz": 21.2, "highest_NQR_line_MHz": 12.1}, "Cl3": {"Vzz_1e21_V_per_m2": 7.24, "asymmetry": 0.9, "Vzz_axis": "at 36° to its shortest bond (to Mn)", "isotope": "35Cl", "quadrupole_coupling_size_MHz": 14.3, "highest_NQR_line_MHz": 8.05}, "Cl4": {"Vzz_1e21_V_per_m2": -10.3, "asymmetry": 0.96, "Vzz_axis": "at 69° to its shortest bond (to Li)", "isotope": "35Cl", "quadrupole_coupling_size_MHz": 20.4, "highest_NQR_line_MHz": 11.7}, "Cl5": {"Vzz_1e21_V_per_m2": 5.94, "asymmetry": 0.33, "Vzz_axis": "at 52° to its shortest bond (to Li)", "isotope": "35Cl", "quadrupole_coupling_size_MHz": 11.7, "highest_NQR_line_MHz": 5.97}, "Cl6": {"Vzz_1e21_V_per_m2": 7.49, "asymmetry": 0.8, "Vzz_axis": "at 64° to its shortest bond (to Li)", "isotope": "35Cl", "quadrupole_coupling_size_MHz": 14.8, "highest_NQR_line_MHz": 8.15}}}, "ground_state": {"method": "r²SCAN+U", "program": "dft", "energy_above_hull_meV_per_atom": 42, "magnetic_order": "ferrimagnetic"}, "notes_on_the_results": {"notes": ["By Löwdin's projections, Cl1's p orbital along the axis of Vzz holds 1.97 electrons, and the two across it 1.83 each on average; Cl2's p orbital along the axis of Vzz holds 1.72 electrons, and the two across it 1.90 each on average; Cl4's p orbital along the axis of Vzz holds 1.97 electrons, and the two across it 1.82 each on average. These counts move charge from anions to cations, so they compare only between sites with like neighbours, and to about 0.03 electron. In our tests an imbalance of under 0.2 electron followed the gradient poorly.", "Where the asymmetry is near 1, Vzz's sign and axis say little.", "The remaining notes are on the crystal's structure and ground state.", "The electrons with a U may settle in several states, and this is the lowest that a search found in this cell.", "The crystal has moments on Ag, which has no U, and in our tests on such compounds so narrow a gap in r²SCAN+U was typically a seventh of HSE06's."]}, "run_times": {"this_property": ["r²SCAN+U single point with electric field gradients (10 atoms, 240 k-points, spin-polarised): 1.7 min on 16 vCPUs (Intel Xeon).", "r²SCAN+U single point (10 atoms, 240 k-points, spin-polarised): 44 s on 16 vCPUs (AMD EPYC).", "Together these used 39 vCPU-minutes."]}}